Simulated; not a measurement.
{"material": "amorphous Hf₀.₆Ga₀.₄O₁.₈ on monolayer WS₂", "family": "amorphous insulators on monolayer channels", "design": {"channel": "WS2", "host": "Hf", "guest": "Ga", "share": 0.4, "nitrogen": 0}, "what": "one cell of amorphous Hf₀.₆Ga₀.₄O₁.₈", "formula": "Ga16Hf24O72", "method": "Quenched from the melt with the learned potential PET-MAD, which also gave the vibrations, and relaxed with its cell in r²SCAN (our DFT code). The gap with vibrations is from one snapshot, so its difference from the gap at rest is noisy. A gap is at Γ. It passes over one filled level for every 20 anions, and up to as many empty ones that are spread over fewer than ten atoms. The optical permittivity is from r²SCAN in VASP.", "check_against_measurements": {"summary": "This method failed its check, against 20 barriers for holes by photoemission on MoS₂ and WS₂ of one or more layers. A change of insulator was 1.31 eV off (root mean square), where 0.5 was allowed and predicting no change gives 1.28. The values were 1.0 eV off, and the worst, one each of TiO₂ and ZnO, 2.5 eV. Three changes of channel on silica were 0.95 eV off, against 0.57. Six conduction edges by internal photoemission were from 0.4 eV too low to 1.4 eV too high. These figures are from before hydrogen was tethered to the anions in the melt. The channel's gap, which the barrier for electrons subtracts, is unchecked, as are the density, the permittivity and the bonds.", "properties": {}}, "caveats": ["By our own rule, a cell is partly crystallised if its cations' strongest Bragg peak is over half a perfect crystal's. Glassy ones have 0.15 to 0.4 of it, and some lie between.", "The hybrid's gaps of these glasses can miss those of real films by about 2 eV either way. Silica's is 9.9 eV against a measured 8.9 (Afanas'ev and Stesmans, 2000)."], "quench_ps": 14.1, "partly_crystallised": false, "density_g_cm3": 6.796, "optical_permittivity_zz": 3.453, "gap_ev": {"r2scan": 3.908, "hse06": 4.992, "dielectric_dependent_pbe0": 6.125, "dielectric_dependent_pbe0_with_vibrations": 5.976}, "cations": {"Ga": {"anions_around": 4.188, "median_bond_angstrom": 1.87}, "Hf": {"anions_around": 6.167, "median_bond_angstrom": 2.105}}, "largest_force_left_ev_angstrom": 0.037, "structure_from_learned_potential": {"lattice_angstrom": [[11.691, 0.0, 0.0], [0.0, 11.691, 0.0], [0.0, 0.0, 11.691]], "sites_fractional": [["Ga", 0.1337, 0.6164, 0.3371], ["O", 0.6216, 0.9464, 0.3958], ["Hf", 0.6876, 0.1245, 0.8297], ["O", 0.7142, 0.4906, 0.7739], ["Hf", 0.908, 0.4853, 0.4838], ["Ga", 0.2125, 0.3654, 0.5863], ["Ga", 0.644, 0.9204, 0.0223], ["O", 0.9446, 0.5658, 0.7918], ["O", 0.0614, 0.7846, 0.8652], ["O", 0.5635, 0.0374, 0.9198], ["O", 0.8729, 0.3784, 0.6062], ["Hf", 0.6364, 0.5467, 0.4028], ["Hf", 0.7309, 0.9778, 0.2582], ["O", 0.6655, 0.699, 0.3275], ["O", 0.6094, 0.397, 0.3193], ["O", 0.001, 0.0069, 0.8817], ["O", 0.102, 0.4568, 0.6601], ["Hf", 0.7077, 0.5543, 0.9575], ["O", 0.1585, 0.2513, 0.4946], ["Ga", 0.3219, 0.6981, 0.1149], ["O", 0.0065, 0.6945, 0.2803], ["O", 0.6023, 0.0211, 0.1426], ["Ga", 0.6454, 0.5723, 0.6617], ["Hf", 0.4321, 0.4574, 0.9306], ["O", 0.6702, 0.2155, 0.9804], ["O", 0.8107, 0.4171, 0.9485], ["O", 0.7821, 0.9711, 0.9405], ["O", 0.9352, 0.1832, 0.0028], ["O", 0.8167, 0.5381, 0.3313], ["O", 0.8386, 0.2185, 0.7995], ["Hf", 0.2297, 0.8673, 0.4713], ["Hf", 0.3978, 0.6366, 0.5583], ["O", 0.9575, 0.6326, 0.5674], ["O", 0.1127, 0.8029, 0.6083], ["O", 0.0116, 0.3526, 0.8554], ["Hf", 0.86, 0.3953, 0.7743], ["Ga", 0.8769, 0.4213, 0.2352], ["O", 0.5093, 0.6527, 0.6876], ["Hf", 0.2306, 0.7397, 0.885], ["O", 0.569, 0.4499, 0.045], ["O", 0.2127, 0.922, 0.8262], ["O", 0.2862, 0.5108, 0.5603], ["Hf", 0.0566, 0.9079, 0.7357], ["Ga", 0.9565, 0.6945, 0.9351], ["O", 0.3722, 0.0914, 0.7879], ["O", 0.7224, 0.1541, 0.3122], ["Ga", 0.8771, 0.6734, 0.6931], ["Hf", 0.364, 0.9435, 0.7069], ["Hf", 0.5129, 0.8054, 0.3246], ["Hf", 0.7522, 0.8536, 0.8011], ["O", 0.5233, 0.2388, 0.1926], ["Ga", 0.6181, 0.3648, 0.1595], ["O", 0.3384, 0.7889, 0.6007], ["O", 0.6118, 0.8199, 0.8985], ["Hf", 0.1171, 0.485, 0.8326], ["Hf", 0.0052, 0.8782, 0.231], ["Ga", 0.0537, 0.6093, 0.1285], ["O", 0.8981, 0.3344, 0.3746], ["Hf", 0.2094, 0.9935, 0.9949], ["O", 0.2424, 0.8177, 0.0411], ["O", 0.3827, 0.8084, 0.826], ["O", 0.6046, 0.192, 0.6958], ["O", 0.8524, 0.8542, 0.3132], ["O", 0.0881, 0.5972, 0.9707], ["O", 0.9517, 0.7421, 0.0925], ["O", 0.0028, 0.4689, 0.167], ["O", 0.1749, 0.1547, 0.9282], ["O", 0.7024, 0.8332, 0.1506], ["O", 0.4497, 0.747, 0.1831], ["O", 0.504, 0.9634, 0.6202], ["O", 0.4868, 0.6536, 0.4165], ["O", 0.5478, 0.2024, 0.4849], ["O", 0.8029, 0.6997, 0.9074], ["O", 0.5424, 0.4757, 0.5515], ["Hf", 0.4962, 0.1371, 0.0445], ["O", 0.114, 0.9098, 0.3527], ["O", 0.1999, 0.6275, 0.7543], ["Hf", 0.807, 0.701, 0.228], ["Hf", 0.132, 0.6216, 0.5895], ["O", 0.3736, 0.8747, 0.3827], ["O", 0.8811, 0.0089, 0.1745], ["O", 0.7945, 0.1092, 0.5271], ["O", 0.205, 0.6189, 0.1948], ["O", 0.5469, 0.595, 0.9059], ["O", 0.0776, 0.5116, 0.4384], ["O", 0.7546, 0.5867, 0.1156], ["O", 0.3519, 0.0509, 0.0609], ["O", 0.7109, 0.9919, 0.7112], ["O", 0.0277, 0.0695, 0.6747], ["O", 0.2663, 0.4111, 0.87], ["Ga", 0.8119, 0.2755, 0.017], ["Hf", 0.0192, 0.1741, 0.8313], ["O", 0.3334, 0.6136, 0.9766], ["O", 0.1548, 0.2336, 0.7287], ["O", 0.9041, 0.8292, 0.7228], ["O", 0.2218, 0.6891, 0.4454], ["Ga", 0.5842, 0.2312, 0.3378], ["O", 0.7233, 0.7144, 0.6925], ["Ga", 0.1496, 0.137, 0.5961], ["Ga", 0.5084, 0.7229, 0.8321], ["Hf", 0.2987, 0.2335, 0.831], ["Ga", 0.8285, 0.2075, 0.4207], ["O", 0.3451, 0.2913, 0.6508], ["O", 0.7437, 0.5554, 0.5322], ["O", 0.2415, 0.0043, 0.5871], ["O", 0.7734, 0.3309, 0.1614], ["Ga", 0.926, 0.0254, 0.0233], ["O", 0.417, 0.2756, 0.9649], ["O", 0.4923, 0.4042, 0.7833], ["Hf", 0.5071, 0.3237, 0.6365], ["Hf", 0.6292, 0.054, 0.5548], ["O", 0.075, 0.9732, 0.0975]]}, "structure_after_r2scan": {"lattice_angstrom": [[11.828, 0.023, -0.077], [0.023, 11.468, -0.199], [-0.077, -0.199, 11.805]], "sites_fractional": [["Ga", 0.1096, 0.6075, 0.3285], ["O", 0.6147, 0.9488, 0.3899], ["Hf", 0.6847, 0.1278, 0.8299], ["O", 0.7131, 0.4875, 0.7752], ["Hf", 0.9059, 0.4794, 0.4867], ["Ga", 0.2135, 0.3617, 0.576], ["Ga", 0.6533, 0.9215, 0.0208], ["O", 0.9455, 0.5614, 0.7846], ["O", 0.0707, 0.7808, 0.8655], ["O", 0.566, 0.0388, 0.9171], ["O", 0.8711, 0.37, 0.6049], ["Hf", 0.6373, 0.5486, 0.4029], ["Hf", 0.7277, 0.982, 0.2567], ["O", 0.6619, 0.6991, 0.3248], ["O", 0.6104, 0.3986, 0.3156], ["O", 0.0141, 0.0057, 0.8933], ["O", 0.1037, 0.4526, 0.6514], ["Hf", 0.7119, 0.5582, 0.9608], ["O", 0.1533, 0.2394, 0.4948], ["Ga", 0.3142, 0.7033, 0.1188], ["O", 0.9884, 0.7029, 0.2874], ["O", 0.6017, 0.0212, 0.1376], ["Ga", 0.6491, 0.5698, 0.6629], ["Hf", 0.4364, 0.4581, 0.934], ["O", 0.6719, 0.2234, 0.9801], ["O", 0.8167, 0.4218, 0.9466], ["O", 0.7869, 0.9771, 0.9398], ["O", 0.9406, 0.1893, 0.0047], ["O", 0.8151, 0.5378, 0.3362], ["O", 0.8377, 0.2154, 0.8038], ["Hf", 0.221, 0.8626, 0.4685], ["Hf", 0.404, 0.6272, 0.5633], ["O", 0.9582, 0.6318, 0.5675], ["O", 0.1108, 0.8021, 0.6084], ["O", 0.0115, 0.3531, 0.8498], ["Hf", 0.8592, 0.3935, 0.7723], ["Ga", 0.8805, 0.4228, 0.2379], ["O", 0.5152, 0.6527, 0.6911], ["Hf", 0.2408, 0.74, 0.8815], ["O", 0.5762, 0.452, 0.047], ["O", 0.2173, 0.9217, 0.8264], ["O", 0.2854, 0.5072, 0.5486], ["Hf", 0.0614, 0.9045, 0.7394], ["Ga", 0.9619, 0.698, 0.9331], ["O", 0.3777, 0.0929, 0.7833], ["O", 0.7178, 0.1602, 0.3122], ["Ga", 0.8803, 0.6719, 0.6926], ["Hf", 0.3657, 0.9408, 0.703], ["Hf", 0.5054, 0.8067, 0.3338], ["Hf", 0.7563, 0.8555, 0.8009], ["O", 0.5229, 0.2379, 0.1901], ["Ga", 0.6237, 0.3576, 0.1543], ["O", 0.3318, 0.7771, 0.5985], ["O", 0.6201, 0.8192, 0.8973], ["Hf", 0.1208, 0.4814, 0.8224], ["Hf", 0.9998, 0.8839, 0.2335], ["Ga", 0.0532, 0.6083, 0.118], ["O", 0.8978, 0.3298, 0.3726], ["Hf", 0.2, 0.9958, 0.996], ["O", 0.2419, 0.8217, 0.0384], ["O", 0.3885, 0.809, 0.8239], ["O", 0.6036, 0.1917, 0.6931], ["O", 0.8472, 0.8666, 0.316], ["O", 0.081, 0.585, 0.9654], ["O", 0.9656, 0.7474, 0.0908], ["O", 0.0135, 0.4788, 0.193], ["O", 0.1787, 0.1604, 0.9289], ["O", 0.7117, 0.8334, 0.145], ["O", 0.4418, 0.7474, 0.1912], ["O", 0.5019, 0.9586, 0.614], ["O", 0.4899, 0.6554, 0.4252], ["O", 0.5454, 0.2038, 0.4827], ["O", 0.8095, 0.7003, 0.9081], ["O", 0.5403, 0.4732, 0.5534], ["Hf", 0.4907, 0.1332, 0.0424], ["O", 0.1085, 0.9168, 0.3556], ["O", 0.2028, 0.6255, 0.7508], ["Hf", 0.807, 0.7035, 0.2365], ["Hf", 0.1333, 0.6208, 0.5823], ["O", 0.3662, 0.8747, 0.39], ["O", 0.8773, 0.0154, 0.1751], ["O", 0.7883, 0.1056, 0.5226], ["O", 0.1933, 0.6318, 0.1935], ["O", 0.5489, 0.5965, 0.9116], ["O", 0.0703, 0.5046, 0.4363], ["O", 0.7726, 0.5866, 0.115], ["O", 0.3473, 0.0515, 0.0558], ["O", 0.7078, 0.99, 0.7105], ["O", 0.0262, 0.0666, 0.6825], ["O", 0.2697, 0.414, 0.8686], ["Ga", 0.8154, 0.2796, 0.0125], ["Hf", 0.0227, 0.1743, 0.8359], ["O", 0.3342, 0.6159, 0.9794], ["O", 0.1559, 0.2318, 0.732], ["O", 0.9086, 0.8292, 0.7319], ["O", 0.201, 0.6872, 0.4348], ["Ga", 0.5791, 0.2349, 0.3372], ["O", 0.7283, 0.7134, 0.6916], ["Ga", 0.1452, 0.1325, 0.601], ["Ga", 0.5133, 0.723, 0.8353], ["Hf", 0.2994, 0.2347, 0.8316], ["Ga", 0.8241, 0.2078, 0.4234], ["O", 0.3421, 0.2907, 0.6456], ["O", 0.7421, 0.549, 0.5338], ["O", 0.238, 0.9991, 0.5925], ["O", 0.7795, 0.333, 0.1587], ["Ga", 0.9297, 0.0307, 0.0292], ["O", 0.4187, 0.2765, 0.9663], ["O", 0.4889, 0.4011, 0.785], ["Hf", 0.5022, 0.3219, 0.635], ["Hf", 0.6262, 0.054, 0.5558], ["O", 0.0744, 0.9799, 0.1066]]}, "run_times": ["r²SCAN and HSE06 on the channel in our DFT code, 2 runs (3 to 12 atoms): 22 to 28 s each on 16 vCPUs (AMD EPYC, Intel Xeon).", "melt, quench and vibrations of the glass with PET-MAD, 6 runs (112 atoms): 1,640 to 2,486 s each on 4 vCPUs (AMD EPYC).", "r²SCAN relaxation of the glass in our DFT code, 6 runs (112 atoms): 163 to 326 s each on 16 vCPUs (AMD EPYC, Intel Xeon).", "levels of the glass in our DFT code, once with HSE06 and twice with dielectric-dependent PBE0, 6 runs (112 atoms): 487 to 642 s each on 16 vCPUs (AMD EPYC).", "melt and quench of the film with PET-MAD, 16 runs (124 atoms): 1,944 to 6,190 s each on 4 vCPUs (AMD EPYC).", "relaxation of the sheet on the film with PET-MAD and D3, 16 runs (160 atoms): 396 to 737 s each on 4 vCPUs (AMD EPYC, Intel Xeon).", "r²SCAN+rVV10 relaxation of the stack in our DFT code, 16 runs (160 atoms): 82 to 145 s each on 16 vCPUs (AMD EPYC, Intel Xeon)."]}